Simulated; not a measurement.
{"formula": "Y6GaS4", "space_group": "Cmcm", "property": "band gap", "method": {"name": "HSE06, without phonons or spin–orbit coupling", "program": "dft", "known_error": "In our tests HSE06 closed several narrow gaps, of up to 0.3 eV, and an optical one of 0.75 eV. A zero can also be false where the real crystal has a lower symmetry."}, "notes": ["The calculation keeps the crystal's symmetry, so it could miss a gap that needs orbitals or charges to order, or atoms to pair."], "values": {"band_gap_eV": 0.0}, "structure": {"cell": {"a": 3.906, "b": 12.965, "c": 19.953}, "sites": [["Y", "4a", 0, 0, 0], ["Y", "4c", 0, 0.1642, 0.25], ["Y", "8f", 0, 0.2725, 0.5854], ["Y", "8f", 0, 0.454, 0.1632], ["Ga", "4c", 0, 0.8348, 0.25], ["S", "8f", 0, 0.0906, 0.1229], ["S", "8f", 0, 0.3619, 0.0399]], "relaxed_in": "r²SCAN", "starting_structure": "a calculated one from the Alexandria database"}, "ground_state": {"method": "r²SCAN", "program": "dft", "energy_above_hull_meV_per_atom": 0, "band_gap_eV": 0.0, "magnetic_order": "none"}, "run_times": {"this_property": ["HSE06 single point with band energies (22 atoms, 40 k-points, bands at 12 k-points): 40 s on 32 vCPUs (AMD EPYC)."]}}